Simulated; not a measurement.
{"formula": "GdMgAg", "space_group": "P-62m", "property": "vacancy", "of": {"defect": "Ag vacancy", "site": ["Ag", "2d", "1/3", "2/3", 0.5], "charge": 0}, "method": {"name": "r²SCAN supercell, relaxed in a fixed cell", "program": "dft", "known_error": "In 25 pure metals the vacancy's energy was 0.3 eV from the measured one on average and up to 1.1 eV off; no alloy or metallic compound was checked, and of magnetic compounds only two oxides, whose O vacancies were 0.3 and 0.9 eV too high."}, "notes": ["It is in an antiferromagnetic supercell of 72 atoms that repeats every 11.5 Å.", "In the compound the chemical potential of Ag is at most its element's, and wherever it is lower, the vacancy costs less by as much.", "An element's sites are numbered in the order in which the structure lists them.", "The remaining notes are on the crystal's structure and ground state.", "r²SCAN can choose the wrong magnetic order in a metal."], "caution": "The crystal's structure or ground state is in some doubt; see the notes after the results.", "values": {"formation_energy_with_its_atom_put_in_its_element_eV": 1.2, "the_same_with_no_atom_moved_eV": 1.23, "element_as": "fcc Ag (space group Fm-3m)", "change_of_net_moment_muB": 0.0}, "structure": {"cell": {"a": 7.59, "c": 4.317}, "sites": [["Gd", "3f", 0.4153, 0, 0], ["Mg", "3g", 0.7588, 0, 0.5], ["Ag", "1a", 0, 0, 0], ["Ag", "2d", "1/3", "2/3", 0.5]], "relaxed_in": "r²SCAN", "starting_structure": "a calculated one from the Open Quantum Materials Database"}, "ground_state": {"method": "r²SCAN", "program": "dft", "energy_above_hull_meV_per_atom": 0, "magnetic_order": "antiferromagnetic", "kind_of_order_is_decided_in_this_method": false}, "notes_on_the_results": {"notes": ["Of the sites that DFT relaxed, the cheapest is Ag2.", "Relaxing moves the nearest atoms: 3 Mg by 0.02 Å outwards; 6 Gd by 0.02 Å inwards.", "A learned potential (PET-OMat) gave DFT its first guesses, and found no other low minimum by pushing the atoms around this vacancy. Also relaxed: Ag1, 0.05 eV higher (its largest move is Mg's 0.14 Å); another Ag2, 0.20 eV higher (its largest move is Ag's 0.05 Å). Part of that comparison is only on the relaxation's coarser k-points.", "The remaining notes are on the crystal's structure and ground state.", "The magnetic order is undecided, since the lowest states are too close to rank with confidence.", "In its magnetic order, a distortion strains the crystal by up to 0.6% and shifts atoms by up to 0.02 Å, which is averaged out in the structure that is given."]}, "run_times": {"this_property": ["The learned potential PET-OMat, relaxations of a supercell with a vacancy (71 atoms, 3 defect positions): 43 s on 16 vCPUs (AMD EPYC).", "r²SCAN relaxation in a fixed cell, 4 runs (8 k-points, spin-polarised): from 2.4 min (71 atoms, 4 steps) to 4.2 min (71 atoms, 5 steps) on 16 vCPUs (AMD EPYC), summing to 12 min.", "r²SCAN single point, 5 runs (spin-polarised): from 2.0 min (71 atoms, 8 k-points) to 13 min (71 atoms, 96 k-points) on 16 vCPUs (AMD EPYC), summing to 22 min.", "r²SCAN single point (18 atoms, 32 k-points, spin-polarised): 59 s on 4 vCPUs (AMD EPYC).", "r²SCAN single point (71 atoms, 96 k-points, spin-polarised): 14 min on 32 vCPUs (Intel Xeon).", "Together these used 17 vCPU-hours.", "Its runs, timed or not, include those on the perfect crystal, but not any shared ones behind its element's energy."]}}